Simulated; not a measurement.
{"stack_from_the_bottom_up": "Ti(0001) | Rh(111)", "subject": "The electrical resistance and the adhesion of a clean, sharp join of two conductors, as at the floor of a via in a chip's wiring.", "series": ["Sharp joins with Ti(0001) (what changes is the other conductor, and with it the match of the lattices)", "Sharp joins with Rh(111) (what changes is the other conductor, and with it the match of the lattices)"], "method": {"structure": "Plane-wave PAW r²SCAN in our DFT code, at 0 K, with a smooth cutoff centred on 450 eV and no spin–orbit coupling. The slab has 145 atoms and 99 Å², with vacuum beyond it and a dipole correction. Its crystals share one plane lattice, at which each bulk was relaxed along the normal. Each lead's outer planes keep that bulk's spacing, and the upper ones move as one block. The rest was relaxed with 8 k-points in the plane and 0.2 eV of Gaussian smearing, with spin. The candidate forms were ranked without spin, and only the lowest few were tried with it.", "search": "The learned potentials PET-MAD-XS and PET-MAD proposed forms, in 360 relaxations and short anneals. Those varied each crystal's translation and twin, and the number of each lead's atoms at its face (by whole formula units), which come from or go to its bulk. 2 of 2 independent searches ended within 0.01 J/m² of PET-MAD's lowest. r²SCAN relaxed 6 forms, and the lowest that kept both leads' crystals whole is given. The faces, their terminations and orientation, and the repeat were chosen, and not searched. The interfaces were kept sharp, so mixing and reaction weren't tried.", "resistance": "Landauer transmission at zero bias between two semi-infinite perfect crystals, from plane-wave PAW DFT in our DFT code, in r²SCAN, PBEsol and LAK (the meta-GGA of Lebeda, Aschebrock and Kümmel), all on one structure. The junction's potential comes from a slab of 290 atoms, with about 15 Å or more of each crystal, k-points that span 38 Å or more, a Gaussian smearing of 0.1 eV and no search for lower electronic states. Each crystal's potential comes from a bulk run of its own. The plane waves fade out smoothly around 450 eV in r²SCAN, 360 eV in PBEsol and 570 eV in LAK. The conductance per area, G, is averaged over the electrons' energies at 300 K, with the atoms at rest, and is summed over 52 inequivalent k-points in r²SCAN, on a fixed mesh of 10×10. With G₁ and G₂ the perfect crystals' ballistic conductances, the specific resistance is 1/G − (1/G₁ + 1/G₂)/2, a formula that takes the arriving electrons' directions to be randomised. 1 fΩ m² is 10⁻¹⁵ Ω m².", "adhesion": "The work of adhesion parts two materials. A bare lead is left with a perfect, pure face, for which any atoms come from or go to its bulk. Each half keeps the stack's plane lattice, and was shaken and relaxed by r²SCAN, with no search for reconstructions. The energies are single points with 16 k-points and 0.15 eV of smearing, extrapolated to none, each with a search for lower electronic states, which tries other magnetic orders in r²SCAN only. PBEsol and RPBE use r²SCAN's structures, scaled evenly to their own mean volume of the two leads."}, "checks_and_errors": {"resistance": "This method missed its lab check. On sharp joins of 27 pairs of elemental metals, the main method differed from the resistances measured in cold, mostly sputtered multilayers by a factor of 1.8 on average, with 16 too high, and several off by over threefold. A magnet counted by a quarter of the sum of its two spins' resistances. Without the 4 pairs that mix most in those samples the mean factor was 1.6. Where two pairs' measurements differ by over 75%, it ordered them rightly 83% of the time. Through a layer of h-BN it was many orders of magnitude under the one measurement, whose transferred sheet may not have been in clean contact. We found no usable measurement for a conducting liner, a residue or a compound's join. As a second code, SIESTA with TBtrans repeated 88 of our smaller junctions in PBEsol, on the same structures and by the same formula. Of those, 53 had a liner or residue, and 81 were drawn at random. It gave no result on 2 more. It hadn't finished 2 more. Our DFT code's whole resistance differed from SIESTA's by a median 1.9%, and by at most 17%.", "adhesion": "Works of adhesion missed our lab check, on 12 similar pairs, nearly all with Cu. Clean cells at 0 K differed from the measurements, most of which were made hot, by 99% of their size on average (10 too high).", "our_tests_of_these_stacks": "In 12 stacks, longer leads with refined k-points moved the resistance by under 4%, but by 9% through graphene. In eight, denser k-points moved the work by under 1%. Relaxing 4 Å more of each lead moved the work by up to 3%, and the resistance by up to 4% in six joins and by 5, 9 and 21% through three crystalline films. In 12 joins drawn at random, a search of twice the effort from another seed found a form over 0.01 J/m² lower once, by 0.02 J/m². Another orientation can change both values far more.", "limits": "A real join is often rough, mixed or contaminated. A small repeat has no widely spaced misfit dislocations, and fixes the crystals' orientation and strain."}, "layers_in_r²SCAN": {"lower Ti": {"crystal": "hcp", "surface_cells": 13, "principal_strains_in_the_plane_percent": [0.8, 0.8], "strain_along_the_normal_percent": -0.6}, "upper Rh": {"crystal": "fcc", "surface_cells": 16, "principal_strains_in_the_plane_percent": [-0.8, -0.8], "strain_along_the_normal_percent": 0.4, "least_angle_between_its_closest_rows_and_those_of_the_crystal_below_deg": 14}, "atoms_added_to_the_lower_and_the_upper_lead's_perfect_face": [0, 0]}, "resistance": {"by_method": {"r²SCAN": {"specific_resistance_fOhm_m2": 2.45, "conductance_per_fOhm_m2": 0.2935, "perfect_crystal's_ballistic_conductance_per_fOhm_m2": {"lower Ti": 0.681, "upper Rh": 2.23}, "percent_of_channels_reflected": {"lower Ti": 56.9, "upper Rh": 86.8}, "percent_that_must_reflect_for_want_of_a_channel_at_the_same_wavevector_of_this_cell": {"lower Ti": 0.0, "upper Rh": 69.0}, "change_in_the_resistance_on_every_other_k_point_percent": 3.1}, "PBEsol": {"specific_resistance_fOhm_m2": 2.11, "conductance_per_fOhm_m2": 0.3278, "perfect_crystal's_ballistic_conductance_per_fOhm_m2": {"lower Ti": 0.7, "upper Rh": 2.22}, "percent_of_channels_reflected": {"lower Ti": 53.1, "upper Rh": 85.2}, "percent_that_must_reflect_for_want_of_a_channel_at_the_same_wavevector_of_this_cell": {"lower Ti": 0.0, "upper Rh": 69.0}, "change_in_the_resistance_on_every_other_k_point_percent": 3.8}, "LAK": {"specific_resistance_fOhm_m2": 2.83, "conductance_per_fOhm_m2": 0.2618, "perfect_crystal's_ballistic_conductance_per_fOhm_m2": {"lower Ti": 0.653, "upper Rh": 2.24}, "percent_of_channels_reflected": {"lower Ti": 59.9, "upper Rh": 88.3}, "percent_that_must_reflect_for_want_of_a_channel_at_the_same_wavevector_of_this_cell": {"lower Ti": 0.0, "upper Rh": 71.0}, "change_in_the_resistance_on_every_other_k_point_percent": 1.0}}, "range_across_methods_as_percent_of_their_mean": 29.2, "what_it_adds_to_a_via_of_10_by_10_nm_in_r²SCAN_ohm": 24.5, "specific_resistance_if_the_join_scattered_every_electron_at_random_from_r²SCAN's_leads_fOhm_m2": 0.958}, "adhesion": {"lower Ti | upper Rh": {"work_of_adhesion_J_m2": {"r²SCAN": 5.43, "PBEsol": 5.69, "RPBE": 4.69}, "work_functions_of_the_parted_faces_in_r²SCAN_eV": {"lower half": 4.01, "upper half": 5.17}}}, "with_copper_for_comparison": {"Ti(0001) | Cu(111)": {"specific_resistance_fOhm_m2": {"r²SCAN": 4.8, "PBEsol": 4.22, "LAK": 5.12}, "work_of_adhesion_J_m2": {"r²SCAN": 3.36, "PBEsol": 3.66, "RPBE": 2.77}}, "Cu(111) | Rh(111)": {"specific_resistance_fOhm_m2": {"r²SCAN": 0.422, "PBEsol": 0.427, "LAK": 0.418}, "work_of_adhesion_J_m2": {"r²SCAN": 3.27, "PBEsol": 3.48, "RPBE": 2.46}}}, "bonds_and_charges_in_r²SCAN": {"lower Ti | upper Rh": {"spacing_of_the_two_first_layers_A": 2.1, "their_ranges_of_heights_A": [0.07, 0.17], "pairs_of_the_two_materials": {"Ti-Rh": {"shortest_A": 2.29, "within_3.44_A": {"per_nm2": 48.7, "mean_A": 2.78}}}, "atoms_at_the_interface": {"lower Ti": {"Ti": {"atoms": 13, "mean_hirshfeld_moment_muB": 0.01}}, "upper Rh": {"Rh": {"atoms": 16, "mean_hirshfeld_moment_muB": -0.01}}}}, "the leads' deeper relaxed planes": {"lower Ti": {"Ti": {"atoms": 26, "mean_hirshfeld_moment_muB": 0.03}}, "upper Rh": {"Rh": {"atoms": 32, "mean_hirshfeld_moment_muB": -0.05}}}}, "notes": ["In r²SCAN, PBEsol and LAK: a crystal's potential in the slab strays from its bulk's by over 0.15 eV somewhere, so the slab may be too short.", "r²SCAN found moments of up to 1.5 μB in the stack, 1.5 μB in the lower half and 0.4 μB in the upper half, counting the slab's far faces.", "PBEsol found moments of up to 0.8 μB in the stack and 0.8 μB in the lower half, counting the slab's far faces.", "RPBE found moments of up to 1.2 μB in the stack and 1.2 μB in the lower half, counting the slab's far faces."], "structure": {"about": "The relaxed slab. Its first 26 atoms and its next 32 are perfect crystal, which the lower and the upper lead continue.", "cell_A": [[10.6673, 0.0, 0.0], [-5.3337, 9.2382, 0.0], [0.0, 0.0, 34.0]], "atoms_A": [["Ti", 0.0, 0.0, 8.805], ["Ti", -0.821, 2.843, 8.805], ["Ti", -1.641, 5.685, 8.805], ["Ti", -2.462, 8.528, 8.805], ["Ti", 2.051, 2.132, 8.805], ["Ti", 1.231, 4.974, 8.805], ["Ti", 0.41, 7.817, 8.805], ["Ti", 4.923, 1.421, 8.805], ["Ti", 4.103, 4.264, 8.805], ["Ti", 3.282, 7.106, 8.805], ["Ti", 7.795, 0.711, 8.805], ["Ti", 6.975, 3.553, 8.805], ["Ti", 6.154, 6.396, 8.805], ["Ti", -4.103, 8.054, 6.5], ["Ti", 0.41, 1.658, 6.5], ["Ti", -0.41, 4.501, 6.5], ["Ti", -1.231, 7.343, 6.5], ["Ti", 3.282, 0.948, 6.5], ["Ti", 2.462, 3.79, 6.5], ["Ti", 1.641, 6.633, 6.5], ["Ti", 6.154, 0.237, 6.5], ["Ti", 5.334, 3.079, 6.5], ["Ti", 4.513, 5.922, 6.5], ["Ti", 3.693, 8.764, 6.5], ["Ti", 8.206, 2.369, 6.5], ["Ti", 7.385, 5.211, 6.5], ["Rh", 3.438, 5.97, 24.512], ["Rh", 0.771, 5.97, 24.512], ["Rh", -1.896, 5.97, 24.512], ["Rh", 6.105, 5.97, 24.512], ["Rh", 4.772, 8.279, 24.512], ["Rh", 2.105, 8.279, 24.512], ["Rh", -0.562, 8.279, 24.512], ["Rh", -3.229, 8.279, 24.512], ["Rh", 0.771, 1.351, 24.512], ["Rh", 8.772, 1.351, 24.512], ["Rh", 6.105, 1.351, 24.512], ["Rh", 3.438, 1.351, 24.512], ["Rh", 2.105, 3.66, 24.512], ["Rh", -0.562, 3.66, 24.512], ["Rh", 7.438, 3.66, 24.512], ["Rh", 4.772, 3.66, 24.512], ["Rh", 4.772, 6.74, 26.715], ["Rh", 2.105, 6.74, 26.715], ["Rh", -0.562, 6.74, 26.715], ["Rh", -3.229, 6.74, 26.715], ["Rh", -4.562, 9.049, 26.715], ["Rh", 3.438, 9.049, 26.715], ["Rh", 0.771, 9.049, 26.715], ["Rh", -1.896, 9.049, 26.715], ["Rh", 2.105, 2.121, 26.715], ["Rh", -0.562, 2.121, 26.715], ["Rh", 7.438, 2.121, 26.715], ["Rh", 4.772, 2.121, 26.715], ["Rh", 3.438, 4.43, 26.715], ["Rh", 0.771, 4.43, 26.715], ["Rh", -1.896, 4.43, 26.715], ["Rh", 6.105, 4.43, 26.715], ["Ti", -4.18, 8.092, 15.754], ["Ti", 0.319, 1.758, 15.764], ["Ti", -0.332, 4.559, 15.743], ["Ti", -1.213, 7.269, 15.771], ["Ti", 3.24, 0.813, 15.766], ["Ti", 2.609, 3.823, 15.77], ["Ti", 1.73, 6.651, 15.753], ["Ti", 6.142, 0.159, 15.747], ["Ti", 5.36, 2.971, 15.751], ["Ti", 4.588, 5.962, 15.774], ["Ti", 3.653, 8.816, 15.747], ["Ti", 8.151, 2.389, 15.776], ["Ti", 7.394, 5.209, 15.708], ["Ti", 0.011, 0.023, 13.48], ["Ti", -0.855, 2.852, 13.449], ["Ti", -1.622, 5.673, 13.445], ["Ti", -2.447, 8.484, 13.452], ["Ti", 2.057, 2.132, 13.509], ["Ti", 1.257, 4.959, 13.481], ["Ti", 0.416, 7.791, 13.483], ["Ti", 4.905, 1.407, 13.479], ["Ti", 4.143, 4.289, 13.455], ["Ti", 3.309, 7.111, 13.485], ["Ti", 7.783, 0.722, 13.486], ["Ti", 6.965, 3.542, 13.448], ["Ti", 6.162, 6.415, 13.447], ["Ti", -4.104, 8.053, 11.148], ["Ti", 0.42, 1.66, 11.162], ["Ti", -0.401, 4.503, 11.149], ["Ti", -1.227, 7.342, 11.143], ["Ti", 3.279, 0.947, 11.164], ["Ti", 2.468, 3.782, 11.166], ["Ti", 1.648, 6.627, 11.153], ["Ti", 6.154, 0.233, 11.152], ["Ti", 5.339, 3.072, 11.151], ["Ti", 4.518, 5.92, 11.144], ["Ti", 3.698, 8.767, 11.153], ["Ti", 8.208, 2.367, 11.144], ["Ti", 7.389, 5.209, 11.142], ["Rh", -0.608, 3.593, 17.858], ["Rh", 7.424, 3.693, 17.823], ["Rh", 4.734, 3.744, 17.867], ["Rh", 2.027, 3.636, 17.973], ["Rh", 0.685, 5.961, 17.832], ["Rh", -1.916, 5.945, 17.823], ["Rh", 6.131, 5.973, 17.823], ["Rh", 3.345, 5.945, 17.837], ["Rh", 2.098, 8.283, 17.805], ["Rh", -0.546, 8.364, 17.829], ["Rh", -3.146, 8.268, 17.86], ["Rh", 4.806, 8.212, 17.824], ["Rh", 8.838, 1.293, 17.83], ["Rh", 6.146, 1.426, 17.828], ["Rh", 3.466, 1.436, 17.955], ["Rh", 0.841, 1.289, 17.943], ["Rh", 0.736, 4.441, 20.153], ["Rh", -1.902, 4.421, 20.12], ["Rh", 6.098, 4.441, 20.121], ["Rh", 3.405, 4.441, 20.153], ["Rh", 2.08, 6.75, 20.128], ["Rh", -0.566, 6.764, 20.121], ["Rh", -3.223, 6.741, 20.12], ["Rh", 4.747, 6.73, 20.123], ["Rh", 3.438, 9.029, 20.126], ["Rh", 0.786, 9.065, 20.126], ["Rh", -1.875, 9.072, 20.147], ["Rh", -4.561, 9.017, 20.147], ["Rh", -0.557, 2.088, 20.147], ["Rh", 7.457, 2.11, 20.123], ["Rh", 4.797, 2.144, 20.153], ["Rh", 2.104, 2.118, 20.188], ["Rh", 2.09, 5.203, 22.342], ["Rh", -0.574, 5.204, 22.334], ["Rh", 7.436, 5.2, 22.331], ["Rh", 4.765, 5.199, 22.337], ["Rh", 3.432, 7.504, 22.335], ["Rh", 0.765, 7.515, 22.335], ["Rh", -1.897, 7.514, 22.335], ["Rh", 6.103, 7.499, 22.333], ["Rh", 10.107, 0.568, 22.34], ["Rh", 7.443, 0.581, 22.335], ["Rh", 4.778, 0.59, 22.34], ["Rh", 2.107, 0.576, 22.348], ["Rh", 0.765, 2.887, 22.349], ["Rh", 8.774, 2.887, 22.336], ["Rh", 6.112, 2.897, 22.335], ["Rh", 3.438, 2.896, 22.35]]}, "run_times": ["r²SCAN relaxation of a bulk crystal, in our DFT code, 2 runs (1 to 2 atoms): 4 to 5 s each on 8 vCPUs (AMD EPYC).", "r²SCAN relaxation of the bulk crystals on their common plane lattice, in our DFT code (1 atoms): 18 s on 16 vCPUs (AMD EPYC).", "search for the stack's forms with the learned potentials PET-MAD-XS and PET-MAD, 2 runs (145 atoms): 1,125 to 1,144 s each on 16 vCPUs (AMD EPYC).", "r²SCAN relaxation of the stack, in our DFT code, 7 runs (142 to 145 atoms): 15 to 34 s each on one H200.", "r²SCAN single point of a strained bulk crystal, in our DFT code (1 atoms): 21 s on 16 vCPUs (AMD EPYC).", "r²SCAN single point, in our DFT code, 5 runs (65 to 145 atoms): 55 to 176 s each on one H200.", "r²SCAN relaxation of one of the parted halves, in our DFT code, 3 runs (65 to 80 atoms): 8 to 14 s each on one H200.", "PBEsol relaxation of a bulk crystal, in our DFT code (2 atoms): 9 s on 16 vCPUs (AMD EPYC).", "PBEsol relaxation of a bulk crystal, in our DFT code (1 atoms): 9 s on 8 vCPUs (AMD EPYC).", "PBEsol single point, in our DFT code, 3 runs (65 to 145 atoms): 17 to 34 s each on one H200.", "RPBE relaxation of a bulk crystal, in our DFT code (2 atoms): 10 s on 16 vCPUs (AMD EPYC).", "RPBE relaxation of a bulk crystal, in our DFT code (1 atoms): 6 s on 8 vCPUs (AMD EPYC).", "RPBE single point, in our DFT code, 3 runs (65 to 145 atoms): 15 to 32 s each on one H200.", "r²SCAN transmission in our DFT code (290 atoms): 167 s on one H200.", "PBEsol transmission in our DFT code (290 atoms): 160 s on one H200.", "LAK transmission in our DFT code (290 atoms): 248 s on one H200."]}